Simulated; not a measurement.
{"formula": "MoS2", "space_group": "P6_3/mmc", "property": "point defect", "of": {"defect": "F on S's site"}, "method": {"name": "DD-RSH-CAM supercell at one k-point, with the atoms relaxed from where r²SCAN+rVV10 left them after a search in PBEsol, and corrected for its size, with r²SCAN+rVV10's changes of energy in a larger supercell of 114 atoms", "program": "VASP 6.6.1, with our DFT code for the band gap and the permittivities, and pydefect 0.10.1 for the correction", "known_error": "Seventeen donors' levels were 0.19 eV from measured ones on average, but the six deeper than 0.1 eV were 0.4 off and the worst 1.7; those tests had no larger supercell and no relaxation in the hybrid."}, "notes": ["Charges from +1 to −1 were calculated, in a supercell of 54 atoms whose images lie 9.5 Å apart. There, at one mean-value k-point, away from Γ, VASP relaxed eight defect structures with PBEsol, and then, with r²SCAN+rVV10, the best at each charge that the defect held. A relaxation stops, often at its first step in the second functional, once it is predicted to gain under 4 meV more in the first or 8 meV in the second, and that gain is counted. One that runs out of steps may have up to 50 meV left. The size correction (after Kumagai and Oba) uses a static permittivity of 5.8 to 14.8 by axis.", "Only the nearest neighbours are listed, so longer bonds may be left out."], "caution": "Some of these results are doubtful; see the notes after them.", "structure": {"cell": {"a": 3.173, "c": 12.435}, "sites": [["Mo", "2c", "1/3", "2/3", 0.25], ["S", "4f", "1/3", "2/3", 0.6249]], "relaxed_in": "r²SCAN+rVV10", "starting_structure": "a measured one from the Crystallography Open Database"}, "values": {"host_band_gap_eV": 1.47, "stable_charges": [1, 0, -1], "transition_levels": [{"charges": "+1/0", "above_valence_band_eV": 0.5, "below_conduction_band_eV": 0.97}, {"charges": "0/-1", "above_valence_band_eV": 1.39, "below_conduction_band_eV": 0.08}], "capture_of_a_carrier": {"charge_before": 1, "captures": "electron", "zero_phonon_line_eV": 0.97, "relaxation_energy_eV": 0.35, "mean_phonon_energy_meV": 18, "huang_rhys_factor": 19.2, "classical_barrier_to_nonradiative_capture_eV": 0.27, "emission_peak_if_radiative_eV": 0.61, "emission_width_at_300_K_eV": 0.33}}, "ground_state": {"method": "r²SCAN+rVV10", "program": "our DFT code", "energy_above_hull_meV_per_atom": 0, "magnetic_order": "none"}, "notes_on_the_results": {"notes": ["VASP then relaxed the perfect cell and three of the defect's structures in DD-RSH-CAM, on the same lattice but without dispersion forces. The perfect cell's atoms moved by up to 0.02 Å, which gained 0.23 eV, and the defect's structures were given the same moves beforehand. The valence-band top is the perfect cell's highest level, moved by r²SCAN's step from its k-point to the true top. The gap of 1.47 eV is DD-RSH-CAM's by our DFT code on r²SCAN's structure, less the 0.01 eV by which relaxing narrowed it at the cell's k-point. DD-RSH-CAM's share of exact exchange falls from 100% at short range to 8% at long range, which is the inverse of the crystal's electronic permittivity, and is half way between at 0.3 Å. Where a band edge is made of d levels whose shell isn't full, DD-RSH-CAM's gap can be far too wide: by 1 to 3 eV in the monoxides from MnO to NiO (Liu et al., 2020, J. Phys.: Condens. Matter 32, 015502). In our tests it is 0.7 eV too wide in TiO₂, whose shell is empty, and in LiCoO₂, whose cobalt has no moment, it is 6.5 eV where HSE06 gives 4.2.", "With r²SCAN+rVV10, VASP also relaxed the states that are stable or nearly so in a larger supercell, of 114 atoms whose images lie 13.8 Å apart, and corrected them likewise. That changed their energies by −0.09 eV at +1, +0.03 eV at 0 and −0.03 eV at −1. DD-RSH-CAM wasn't run in that cell, and its energies at those charges are given the same changes. A still larger cell might move a level by up to as much again, either way.", "As the Fermi level rises through the gap, the defect's charge goes from +1 to 0, then −1. (+1/0) lies 0.50 eV above the valence-band top and 0.97 eV below the conduction-band bottom. (0/−1) lies 1.39 eV above the valence-band top and 0.08 eV below the conduction-band bottom.", "Counting from the valence-band top, the study from r²SCAN+rVV10's energies, in HSE06's gap of 1.5 eV, has (+1/0) at 0.73 eV; (0/−1) at 1.36 eV. That puts (+1/0) 0.74 eV and (0/−1) 0.11 eV below HSE06's conduction-band bottom.", "At a charge of +1, it has 3 Mo at 2.20 Å, where S had 3 Mo at 2.39 Å, and lies 0.3 Å off the site. At a charge of 0, with one unpaired electron and 76% of the atoms' spin on one Mo, it has 2 Mo at 2.13 Å, where S had 3 Mo at 2.39 Å, and lies 0.4 Å off the site. At a charge of −1, it has 2 Mo at 2.14 Å, where S had 3 Mo at 2.39 Å, and lies 0.5 Å off the site.", "The defect's own relaxation in DD-RSH-CAM gained 0.00 eV at +1, 0.01 eV at 0 and 0.01 eV at −1.", "At a charge of +1 the defect can capture an electron from the conduction-band bottom, which frees 0.97 eV. The atoms then move, by 2.4 amu^½ Å in mass-weighted distance, and give 0.35 eV to phonons, so the emission peaks at 0.61 eV. By the forces that set off that motion, the phonons' mean energy is 18 meV, and so the Huang–Rhys factor is 19. That makes the band 0.19 eV wide at half its height in the cold, and 0.33 eV at 300 K. The two states' parabolas cross 0.27 eV up, which is the classical barrier to capture without light. Any error in DD-RSH-CAM's gap passes into these energies. Stiff modes rule the phonons' mean energy, so the Huang–Rhys factor is a lower bound. This hybrid's light wasn't checked against measurement.", "The level (0/−1) lies so near the conduction-band bottom that the charge −1 may not be stable.", "The remaining notes are on the crystal's structure and ground state.", "At its size, the gap in r²SCAN+rVV10 is typically 20 to 40% too narrow, by our tests, and can be under half the real one."]}, "run_times": {"this_property": ["Our DFT code, r²SCAN DFPT permittivity and Born charges with their ground state (6 atoms, 243 k-points, 243-point k-mesh for the density and further k-points of its own for the field's response): 32 s on 4 vCPUs (Intel Xeon).", "Our DFT code, RPA@r²SCAN dielectric matrix at one q-point with its ground state (6 atoms, 9 k-points, 973 empty bands, 150 eV screening cutoff): 5 s on 16 vCPUs (AMD EPYC).", "Our DFT code, DD-RSH-CAM single point (6 atoms, 243 k-points): 16 s on 16 vCPUs (AMD EPYC).", "Our DFT code, DD-RSH-CAM's screened stand-in single point with band energies (6 atoms, 243 k-points, bands at 4 k-points): 43 s on 16 vCPUs (AMD EPYC).", "Our DFT code, r²SCAN single point, 2 runs (6 atoms): 4 s (98 k-points) and 9 s (432 k-points) on 4 vCPUs (Intel Xeon).", "Our DFT code, r²SCAN single point with band energies, 4 runs (6 atoms): from 7 s (98 k-points, bands at 8 k-points) to 11 s (98 k-points, bands at 79 k-points) on 4 vCPUs (Intel Xeon), summing to 34 s.", "Our DFT code, HSE06 single point with band energies (6 atoms, 243 k-points, bands at 4 k-points): 47 s on 16 vCPUs (Intel Xeon).", "Our DFT code, r²SCAN DFPT Γ-point phonons, permittivity and Born charges with their ground state (6 atoms, 243 k-points, 243-point k-mesh for the density and further k-points of its own for the field's response): 12 s on 16 vCPUs (Intel Xeon).", "pydefect, finite-size charge corrections, 12 runs: 2 to 3 s each on 4 vCPUs, summing to 26 s.", "Its runs, timed or not, include those on the perfect crystal, and the semilocal search for the defect's structures."]}}